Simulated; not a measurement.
{"formula": "CeCd3As3", "space_group": "Cmcm", "property": "relaxed structure and formation energy", "method": {"name": "r²SCAN+rVV10", "program": "dft"}, "notes": ["A learned potential took the relaxation's first steps, and DFT finished it. No distortion of lower symmetry was looked for, except any that an order of spins or orbitals brings, so the crystal may be unstable against one.", "The hull is built from a list of measured and predicted phases of these elements, in the same method. Most of those were relaxed by a learned potential and then loosely by DFT, which in a few left the potential's cell as it was.", "A label such as Cd1 counts that element's sites, in the structure's order.", "The crystal's relaxation began in space group Ama2 with 14 atoms in the primitive cell, and ended within 0.03 Å of the higher symmetry of space group Cmcm.", "The formation energy is relative to fcc Ce, hcp Cd and grey As.", "r²SCAN leaves the 4f electron of trivalent Ce at the Fermi level, which can make an insulator a metal. A partly filled 4f shell has several states in r²SCAN, and a calculation can end in one that is up to 0.1 eV per atom above the lowest.", "Its gap is called direct or indirect in the zone of the magnetic cell, which is twice as large as the crystal's primitive cell and folds its bands.", "In our tests on intermetallic compounds and pnictides of trivalent Ce, HSE06 narrowed the gap in over a third, and widened it in most others. So the gap in r²SCAN+rVV10 can be too wide as well as too narrow.", "r²SCAN+rVV10 can choose the wrong magnetic order, or give one to a crystal that really has none.", "The moment on Ce is the spin alone, without the orbital moment, which opposes the spin and is usually larger."], "values": {"formation_energy_eV_per_atom": -0.629, "energy_above_hull_meV_per_atom": 0, "cohesive_energy_eV_per_atom": 3.13, "band_gap_eV": 0.83, "gap_is_direct": false, "least_direct_gap_eV": 0.86, "density_g_per_cm3": 6.5, "volume_Å3_per_atom": 25.63, "magnetic_order": "antiferromagnetic", "kind_of_order_is_decided_in_this_method": true, "net_moment_μB_per_formula_unit": 0.0, "dimensions_of_bonding": 3, "is_polar": false, "nearest_neighbours_Å": {"Cd–As": 2.54, "Ce–As": 3.04}, "neighbours": {"Ce": "6 As (4 at 3.04 and 2 at 3.05 Å) [CeAs₆ octahedron]", "Cd1": "3 As (1 at 2.54 and 2 at 2.55 Å) [CdAs₃ trigonal plane]", "Cd2": "4 As (1 at 2.67, 2 at 2.74 and 1 at 2.77 Å) [CdAs₄ tetrahedron, angles 101 to 117°]", "As1": "5 Cd (1 at 2.54, 2 at 2.55 and 2 at 2.67 Å)", "As2": "3 Cd (2 at 2.74 and 1 at 2.77 Å) and 3 Ce (2 at 3.04 and 1 at 3.05 Å)"}, "shortest_distances_of_other_pairs_Å": {"Cd–Cd": 3.51, "Ce–Cd": 3.7}, "lowest_mixture_of_other_formulas": [{"formula": "Cd3As2", "space_group": "I4_1/acd", "share_of_atoms": 0.714, "formation_energy_eV_per_atom": -0.152, "structure_is_from": "the Materials Project"}, {"formula": "CeAs", "space_group": "Fm-3m", "share_of_atoms": 0.286, "formation_energy_eV_per_atom": -1.717, "structure_is_from": "the Materials Project"}], "energy_above_that_mixture_meV_per_atom": -30}, "structure": {"cell": {"a": 4.408, "b": 7.647, "c": 21.287}, "sites": [["Ce", "4a", 0, 0, 0], ["Cd", "4c", 0, 0.2724, 0.25], ["Cd", "8f", 0, 0.33, 0.627], ["As", "4c", 0, 0.6043, 0.25], ["As", "8f", 0, 0.3345, 0.0784]], "relaxed_in": "r²SCAN+rVV10", "before_relaxation": {"source": "a calculated one from the Materials Project", "space_group": "Ama2", "cell": {"a": 21.678, "b": 7.805, "c": 4.506}, "sites": [["Ce", "4a", 0, 0, 0], ["Cd", "4b", 0.25, 0.1823, 0.4539], ["Cd", "8c", 0.1249, 0.3331, 0.0014], ["As", "4b", 0.25, 0.3504, 0.9509], ["As", "8c", 0.0759, 0.1667, 0.5005]]}}, "notes_on_the_results": {"notes": ["Through its 6 As, Ce shares edges with 6 Ce and 6 Cd, and corners with 6 Cd. Through its 3 As, Cd1 shares corners with 12 Cd (Cd–As–Cd 85 to 120°). Through its 4 As, Cd2 shares edges with 3 Ce, and corners with 3 Ce and 10 Cd (Cd–As–Cd 85 to 158°).", "Another structure of this formula, one from the Materials Project in space group Ama2, is level with the crystal, and has nearly the same volume."], "on_the_method": {"known_error": "On compounds with a large volume per atom in our tests, it missed measured formation enthalpies by 0.06 eV per atom and volumes by 1.7% on average. Its competing phases and elements may have used any of our builds. Put on one zero, their energies agreed within 0.13 meV per atom in nine of ten, but about one magnetic run in fifty ended in another state."}}, "run_times": {"relaxation_and_ground_state": ["The learned potential PET-MAD, first guess at the structure, which DFT may not use (14 atoms): 13 s on 4 vCPUs (AMD EPYC).", "r²SCAN+rVV10 single point (14 atoms, 30 k-points, spin-polarised): 5.3 min on 4 vCPUs (Intel Xeon).", "r²SCAN+rVV10 single point, 14 runs (spin-polarised): from 85 s (14 atoms, 60 k-points, light settings) to 32 min (56 atoms, 32 k-points, light settings) on 16 vCPUs, summing to 93 min.", "r²SCAN+rVV10 single point (56 atoms, 28 k-points, spin-polarised): 3.1 h on 32 vCPUs (Intel Xeon).", "r²SCAN+rVV10 relaxation, 16 runs (spin-polarised): from 3.0 min (14 atoms, 120 k-points, 2 steps) to 1.8 h (56 atoms, 16 k-points, 9 steps) on 16 vCPUs, summing to 7.5 h.", "r²SCAN+rVV10 relaxation, 3 runs (56 atoms, spin-polarised): from 77 min (28 k-points, 2 steps) to 3.0 h (16 k-points, 7 steps) on 32 vCPUs (Intel Xeon), summing to 6.7 h.", "r²SCAN+rVV10 single point (14 atoms, 60 k-points, light settings): 36 s on 4 vCPUs (Intel Xeon).", "r²SCAN+rVV10 single point with band energies, 2 runs (28 atoms, 56 k-points, spin-polarised): 5.2 min (bands at 9 k-points) and 12 min (bands at 57 k-points) on 16 vCPUs (Intel Xeon).", "Together these used 463 vCPU-hours."]}}